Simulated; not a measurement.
{"formula": "YRuIr2B", "space_group": "P4/mmm", "property": "Bader charges", "method": {"name": "r²SCAN, with Bader's analysis of the density", "program": "our DFT code", "known_error": "In our tests on over 100 crystals, our DFT code's and VASP's mean charges of an element differed by 0.01 e in the median, and by about 0.3 e at most, in perchlorates, where our DFT code's match a calculation with all the electrons."}, "notes": ["A Bader charge is not an oxidation state: in a salt it's usually smaller, and in an alloy it also counts how the atoms share the space.", "Our own script averages the atoms' charges, and gives any maximum of the density on a bond between two like atoms of a non-metal or metalloid to those atoms.", "Electrons between the atoms, as in an electride, count as an atom's unless the density has a maximum there.", "The values leave out spin–orbit coupling."], "values": {"mean_charges_e": {"Y": 1.77, "Ru": -0.22, "Ir": -0.73, "B": -0.08}, "mean_basin_volumes_Å3": {"Y": 12.7, "Ru": 16.6, "Ir": 19.0, "B": 6.1}}, "structure": {"cell": {"a": 4.164, "c": 4.231}, "sites": [["Y", "1a", 0, 0, 0], ["Ru", "1c", 0.5, 0.5, 0], ["Ir", "2e", 0, 0.5, 0.5], ["B", "1d", 0.5, 0.5, 0.5]], "relaxed_in": "r²SCAN", "starting_structure": "a calculated one from the Alexandria database"}, "ground_state": {"method": "r²SCAN", "program": "our DFT code", "energy_above_hull_meV_per_atom": 67, "magnetic_order": "none"}, "run_times": {"this_property": ["Our DFT code, r²SCAN single point with Bader charges (5 atoms, 1,152 k-points): 18 s on 4 vCPUs (AMD EPYC)."]}}